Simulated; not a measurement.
{"formula": "MgSi", "space_group": "Cmcm", "property": "orbital make-up of the electronic states", "method": {"name": "r²SCAN, with Löwdin's projections of the states", "program": "our DFT code", "known_error": "In our tests on 61 crystals, our DFT code and VASP agreed within 0.05 eV on a centre and 1 point on a share nine times in ten, but another choice of orbitals often changes a share by 10 to 60% of itself, and typically moves a centre by 0.1 eV, or by 0.3 for an early metal's d and 0.7 for a metal's p."}, "notes": ["Our DFT code projects the states on free atoms' orbitals, made orthogonal by Löwdin's method, and our own script averages over energy, so counts and shares are approximate.", "A shell's centre is the mean energy of the middle 80% of its filled states, over all its element's atoms, and its marks are the means around their 10% and 90% points. Its count includes its share of the bonds, so a formally empty shell has one too.", "Energies are from the Fermi level, and states are counted down to −17 eV. A shell may have gaps between its marks, so its centre is a mean and needn't be a level. Weight in a distant band can pull a mark far out, and the centre too.", "Densities of states are of both spins, and are converged to about 5%, except beside narrow peaks and in dips. Those at the Fermi level are averaged over about 0.1 eV, so beside a steep edge they take in its tail."], "caution": "Some of these results are doubtful; see the notes after them.", "structure": {"cell": {"a": 4.087, "b": 9.963, "c": 3.648}, "sites": [["Mg", "4c", 0, 0.1469, 0.25], ["Si", "4c", 0, 0.4226, 0.25]], "relaxed_in": "r²SCAN", "starting_structure": "a calculated one from the Open Quantum Materials Database"}, "values": {"filled_shells": {"Si 3p": {"electrons_per_atom": 3.6, "centre_eV": -3.78, "lower_mark_eV": -7.8, "upper_mark_eV": -1.1}}, "states_at_the_fermi_level_per_eV_per_atom": 0.31, "mean_states_per_eV_per_atom_in_ranges_from_the_fermi_level": {"−1.5 to 0 eV": 0.24, "−0.3 to 0 eV": 0.31, "0 to 0.3 eV": 0.33, "0 to 1.5 eV": 0.37}, "shares_at_the_fermi_level_percent": {"Si 3p": 53, "the rest": 47}, "states_at_the_fermi_level_per_eV_per_atom_of_its_element": {"Si 3p": 0.33}}, "ground_state": {"method": "r²SCAN", "program": "our DFT code", "energy_above_hull_meV_per_atom": 144, "magnetic_order": "none"}, "notes_on_the_results": {"notes": ["Within 1.5 eV of the Fermi level the density of states, per eV and atom and averaged over about 0.1 eV, is highest (0.45) at the upper end of that range. Within 1.5 eV of the Fermi level it is lowest (0.20) at −1.05 eV.", "The rest of the states lies in shells that aren't named, such as most elements' outer s, or in no orbital, as between the atoms. At the Fermi level it is so large that the named shells are a poor description. Most metals' empty p shells aren't projected on, so their neighbours' counts and shares take in part of that weight.", "The remaining notes are on the crystal's structure and ground state.", "Another structure of this formula, one built by analogy with a form of SrSi, in space group Pnma, lies 28 meV per atom below the crystal."]}, "run_times": {"this_property": ["Our DFT code, r²SCAN single point with density of states (4 atoms, 810 k-points, 5,202-point k-mesh for the density of states): 12 s on 16 vCPUs (Intel Xeon)."]}}